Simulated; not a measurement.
{"title": "HF breaking the last Ge–Ge back bond of (*Ge)GeH₃, with H₂O as the proton's relay, on Ge(111), with one H on each top Ge atom", "sort": "cleavage of the last back bond", "process": "chemical etching, by neutral molecules or atoms in a vacuum, with no ions, light or solvent", "equation": "(*Ge)GeH₃ + HF(g) + H₂O(g) → *GeH + GeH₃F(g) + H₂O(g)", "notation": "A star marks an atom that is bound to the rest of the solid, a dot a dangling bond, and (g) one molecule or atom in the gas.", "surface": "Ge(111), with one H on each top Ge atom. In place of one H, a further Ge atom with H, H and H was bound to the surface.", "molecules": ["HF, hydrogen fluoride", "H₂O, water"], "series": [{"series": "A molecule breaks one of a surface atom's bonds (the etchant: HF; the surface: Ge(111), with one H on each top Ge atom; the site: 1; the bond: to *Ge (a back bond); the atom's end groups: H₃; the atom's bonds to the solid: 1; the added atom: Ge)", "what_changes": "the proton's relay", "here": "H₂O"}, {"series": "A molecule breaks one of a surface atom's bonds (the etchant: HF; the proton's relay: H₂O; the surface: Ge(111), with one H on each top Ge atom; the site: 1; the bond: to *Ge (a back bond); the atom's bonds to the solid: 1; the added atom: Ge)", "what_changes": "the atom's end groups", "here": "H₃"}], "method": {"slab": "The slab was cut from the bulk crystal, with 3 bilayers and an H-capped back. The lowest bilayer and its H are held. For this record DFT relaxed all but the 27 held atoms of the slab's 75 (Ge₅₅H₂₀), in a periodic cell of 12.00 by 12.00 Å at 120° (1.25 nm²) that is 27.5 Å high. The cell's sides and the held atoms' places were set beforehand, with our DFT code, another plane-wave PAW code.", "dft": "Plane-wave PAW DFT in VASP 6.6.1, with a cutoff of 500 eV, a 2×2 mesh of k-points shifted from Γ by 0.5 and 0.5 of a step, Gaussian smearing of 0.01 eV and a dipole correction. Each gas is one molecule in a box, at the same cutoff. The PAW datasets are VASP's F_GW_new, Ge_GW, Ge_d, H_GW and O_GW_new, whose projectors are applied in real space on slabs. Of an element's two, the one with the d shell as valence is for its atoms in the bonds that the search named, those that leave, those bound to N, O or F before the step, and a gas's. Structures were converged on r²SCAN+rVV10's own forces, to 0.045 eV/Å unless a doubt says otherwise, by our optimiser, in which a learned potential only chooses the next point. Each energy is then a single point from a fresh start, with its total moment held at a whole number. Where a closed shell on a slab had orbitals that polarise easily, or a narrow gap, a start with opposed moments was tried too, and a triplet if that won, if the gap was narrow or, in r²SCAN+rVV10, if one atom had filled and empty levels close together. A molecule with a small gap was tried at other total moments. Other methods began from r²SCAN+rVV10's moments, and on a slab kept an open shell's total. The lowest state is given, and that search can miss a lower one. The values in HSE06-D3(BJ), rev-vdW-DF2 and RPBE are such single points on r²SCAN+rVV10's structures, and not those methods' own minima or saddles. RPBE has no dispersion term, so can put a state that dispersion binds, as it does a large adsorbed molecule, far too high. Short launches in RPBE start each run, seed its spins, and print the charges of r²SCAN+rVV10's orbitals, which they then hold still. Their energies and forces, of which VASP can warn, aren't used. HSE06's exact exchange is on VASP's coarser grid (PRECFOCK = Fast), which by an estimate puts about 1% of such cases off by 0.02 to 0.05 eV, or over 10% of a small value.", "search": "Paths were searched with the potential PET-MAD (PET-MAD-S 1.6, learned from r²SCAN without spin), with D3(BJ) added. From 1 choice of reacting atoms it relaxed 179 poses with the bonds half made, tried to climb from 30 of them to saddles, and drove the bonds from 16 other starts, and found 32 paths, repeats included. 7 of the lowest paths were then tried in DFT. The record gives one that runs downhill from the gas if there is one, and otherwise the lowest, preferring those without side reactions. Each saddle has a negative curvature in DFT, and was followed down on both sides. A lower path, or another reaction altogether, may exist. Any barrier between the gas and the path's start wasn't searched for in DFT. Beside those counts, a second search from 40 new starts, with another learned potential, offered DFT one further path. The lowest product was also sought by a second search, from new starts.", "clusters": "A value “on a cluster” is the slab's in HSE06-D3(BJ), plus the named method's less HSE06-D3(BJ)'s on H15FGe5O, which is cut from each structure around the reacting atoms, with H on its 9 cut bonds. A gas is its own cluster. Those runs are PySCF's, all-electron and scalar-relativistic (X2C), with density fitting and no counterpoise correction. The functionals are in x2c-TZVPPall with added diffuse functions, and the VV10 and rVV10 terms are evaluated on densities that were converged without them. CCSD(T) is on restricted Hartree–Fock orbitals in x2c-TZVPPall, with a frozen core, and without the empty natural orbitals that MP2 and HSE06 hardly fill. MP2 adds those orbitals and the step to x2c-QZVPPall with diffuse functions, without extrapolating. Whatever the cluster leaves out, such as most of a molecule's binding by dispersion, stays the hybrid's. As a test of the cut, the change from r²SCAN+rVV10 to HSE06-D3(BJ) in the barrier differs by 0.04 eV between cluster and slab, or 2% of that value. In six steps of deposition, ωB97M-V's values on a cluster lay a mean 0.07 eV (6%) from its values on the whole slab in our DFT code, mostly binding more, and 0.19 eV (25%) for one adsorption.", "zero_point_terms": "They are harmonic, from the vibrations of 13 atoms at and around the reacting bonds, with all the others held. DFT's are from central differences of 0.03 Å, which soften the turning of an X–H, so that a free H₂'s or HF's reads up to about 200i cm⁻¹. "}, "known_errors": ["Where 17 saddles from the same search were set against experiments, mostly for small molecules on silicon and metals, r²SCAN+rVV10's energy from the gas was off by 0.38 eV on average (70% of their mean size), and too low in 16. Against seven measured activation energies of eliminations from silanes, halodisilanes and germanes in the gas, r²SCAN+rVV10 with zero-point terms was off by 0.18 eV on average (8%), and missed our mark on the changes between like reactions (0.28 eV off, or about 100% of their mean size). On those molecules ωB97M-V (7%) and CCSD(T) (5%) met our marks. The highest step of one atom's removal didn't predict the measured activation energies of eight whole etches of Si and SiO₂, and missed our mark. Three of those, all by halogens or their atoms, had a stage for which no path to a stable product was found, and the other five were off by 0.8 eV on average (about 80%). These checks, and any counts of repeated searches, are from calculations in our DFT code, another code. The quickest 26 of 28 steps that were searched afresh in both codes had the same sort of outcome, though in one a search found only a part of the path. Their r²SCAN+rVV10 barriers and other energies differed by a mean 0.018 eV (under 2%), and by at most 0.05 eV but for two reaction energies (0.13 and 0.28 eV), whose searches probably found different products. The other 2 weren't compared.", "In a random 44 steps with a whole barrier, a harder search from another seed moved that by a mean 0.04 eV (3%), and lowered no highest saddle by over 0.05 eV, but in two it found only a barrier 0.3 or 0.5 eV (5 or 48%) higher. Of eight with a partial or stray path, it lowered one by 1.05 eV (75% of those barriers' mean). Of 11 with no barrier, it gave a saddle in one. ", "Energies are electronic ones, extrapolated to no smearing, with no zero-point, thermal or entropy terms and no spin–orbit coupling. They hold for this slab and coverage, and the slab's size wasn't varied for this case."], "reacting_bonds": {"mechanism_searched": "The reacting Ge atom gains F, and the Ge atom from which it parts gains H. The proton goes by way of H₂O, which takes it and gives up one of its own.", "site_and_mechanism": "by a relay", "bonds_to_form": ["Ge72–F76", "O78–H77", "Ge46–H79"], "bonds_to_break": ["F76–H77", "O78–H79", "Ge72–Ge46"]}, "outcome": "Two saddles were found on the path.", "values": [{"quantity": "barrier", "definition": "The energy of saddle 1 less that of the adsorbed complex. It's the path's largest rise from a minimum to a later saddle. The path itself starts 0.05 eV above the latter, and no barrier between those two was calculated.", "eV": {"r²SCAN+rVV10": 1.58, "CCSD(T) on a cluster": 1.9, "HSE06-D3(BJ)": 1.69, "rev-vdW-DF2": 1.42, "RPBE": 1.62, "ωB97M-V on a cluster": 1.72}, "agreement": "The slab's 3 methods with dispersion span 0.27 eV, or 17% of r²SCAN+rVV10's value.", "zero_point_term_to_add_eV": {"r²SCAN+rVV10": 0.0}}, {"quantity": "saddle's energy from the gas", "definition": "The energy of saddle 1 less that of the reactants apart. It's negative where the saddle lies below the gas's level.", "eV": {"r²SCAN+rVV10": 0.84, "CCSD(T) on a cluster": 1.29, "HSE06-D3(BJ)": 1.0, "rev-vdW-DF2": 0.74, "RPBE": 1.39, "ωB97M-V on a cluster": 1.08}, "agreement": "The slab's 3 methods with dispersion agree on the sign, and span 0.26 eV, or 31% of r²SCAN+rVV10's value. RPBE, without dispersion, has the same sign as r²SCAN+rVV10.", "zero_point_term_to_add_eV": {"r²SCAN+rVV10": 0.15}}, {"quantity": "reverse barrier", "definition": "The energy of saddle 1 less that of the path's end. It's the largest such rise on the way back from the path's end.", "eV": {"r²SCAN+rVV10": 1.23, "CCSD(T) on a cluster": 1.59, "HSE06-D3(BJ)": 1.25, "rev-vdW-DF2": 1.06, "RPBE": 1.35, "ωB97M-V on a cluster": 1.48}, "agreement": "The slab's 3 methods with dispersion span 0.19 eV, or 15% of r²SCAN+rVV10's value.", "zero_point_term_to_add_eV": {"r²SCAN+rVV10": 0.05}}, {"quantity": "adsorption energy", "definition": "The energy of the adsorbed complex less that of the reactants apart. It's negative where the gas binds, before it reacts. Only places near the reacting sites were searched.", "eV": {"r²SCAN+rVV10": -0.75, "CCSD(T) on a cluster": -0.61, "HSE06-D3(BJ)": -0.69, "rev-vdW-DF2": -0.68, "RPBE": -0.23, "ωB97M-V on a cluster": -0.64}, "agreement": "The slab's 3 methods with dispersion agree on the sign, and span 0.07 eV, or 9% of r²SCAN+rVV10's value. RPBE, without dispersion, has the same sign as r²SCAN+rVV10.", "zero_point_term_to_add_eV": {"r²SCAN+rVV10": 0.15}}, {"quantity": "reaction energy", "definition": "The energy of the products apart less that of the reactants apart. It's negative where the step releases energy. The surface after was relaxed from this path's end, and may not be in its lowest form.", "eV": {"r²SCAN+rVV10": 0.11, "CCSD(T) on a cluster": 0.23, "HSE06-D3(BJ)": 0.33, "rev-vdW-DF2": 0.14, "RPBE": -0.09, "ωB97M-V on a cluster": 0.16}, "agreement": "The slab's 3 methods with dispersion agree on the sign, and span 0.22 eV, or 200% of r²SCAN+rVV10's value. RPBE, without dispersion, has the opposite sign to r²SCAN+rVV10.", "zero_point_term_to_add_eV": {"r²SCAN+rVV10": 0.01}}, {"quantity": "reaction energy before anything leaves", "definition": "The energy of the path's end less that of the reactants apart.", "eV": {"r²SCAN+rVV10": -0.39, "CCSD(T) on a cluster": -0.3, "HSE06-D3(BJ)": -0.25, "rev-vdW-DF2": -0.32, "RPBE": 0.04, "ωB97M-V on a cluster": -0.41}, "agreement": "The slab's 3 methods with dispersion agree on the sign, and span 0.14 eV, or 36% of r²SCAN+rVV10's value. RPBE, without dispersion, has the opposite sign to r²SCAN+rVV10.", "zero_point_term_to_add_eV": {"r²SCAN+rVV10": 0.1}}, {"quantity": "desorption energy of what leaves", "definition": "The energy of the products apart less that of the path's end. It includes the surface's relaxation afterwards, and no barrier to it was searched for.", "eV": {"r²SCAN+rVV10": 0.5, "CCSD(T) on a cluster": 0.53, "HSE06-D3(BJ)": 0.57, "rev-vdW-DF2": 0.46, "RPBE": -0.13, "ωB97M-V on a cluster": 0.56}, "agreement": "The slab's 3 methods with dispersion agree on the sign, and span 0.11 eV, or 22% of r²SCAN+rVV10's value. RPBE, without dispersion, has the opposite sign to r²SCAN+rVV10.", "zero_point_term_to_add_eV": {"r²SCAN+rVV10": -0.09}}], "rate_constants": {"about": "log₁₀ of rates in s⁻¹ over one saddle at one site, by harmonic transition-state theory. Each takes its method's energies, and r²SCAN+rVV10's quantum vibrations of the atoms that the zero-point terms cover, with those under 50 cm⁻¹ raised to that. The spread is that of the methods with dispersion. It isn't the whole error, since tunnelling, other paths, anharmonic motion and the other atoms' entropy are left out. None is given where a barrier is too low for the theory, or from a molecule that the method binds by under 3kT. They haven't been checked against measurements, and aren't rates of growth or etching.", "tables": [{"of": "From the adsorbed complex over saddle 1. The molecule can desorb instead, so this doesn't rank gases by how readily they react.", "rates": [{"celsius": 25, "log10_per_second": {"r²SCAN+rVV10": -15.8, "CCSD(T) on a cluster": -21.1, "HSE06-D3(BJ)": -17.7, "rev-vdW-DF2": -13.1, "RPBE": -16.5, "ωB97M-V on a cluster": -18.1}, "spread_in_decades": 8.0}, {"celsius": 250, "log10_per_second": {"r²SCAN+rVV10": -4.8, "CCSD(T) on a cluster": -7.8, "HSE06-D3(BJ)": -5.9, "rev-vdW-DF2": -3.2, "RPBE": null, "ωB97M-V on a cluster": -6.1}, "spread_in_decades": 4.6}, {"celsius": 600, "log10_per_second": {"r²SCAN+rVV10": 1.0, "CCSD(T) on a cluster": -0.8, "HSE06-D3(BJ)": 0.3, "rev-vdW-DF2": 1.9, "RPBE": null, "ωB97M-V on a cluster": 0.2}, "spread_in_decades": 2.7}]}, {"of": "Backwards from the path's end over saddle 1. The molecule can desorb instead, so this doesn't rank gases by how readily they react.", "rates": [{"celsius": 25, "log10_per_second": {"r²SCAN+rVV10": -10.9, "CCSD(T) on a cluster": -17.0, "HSE06-D3(BJ)": -11.3, "rev-vdW-DF2": -8.0, "RPBE": null, "ωB97M-V on a cluster": -15.2}, "spread_in_decades": 9.0}, {"celsius": 250, "log10_per_second": {"r²SCAN+rVV10": -2.0, "CCSD(T) on a cluster": -5.5, "HSE06-D3(BJ)": -2.2, "rev-vdW-DF2": -0.4, "RPBE": null, "ωB97M-V on a cluster": -4.5}, "spread_in_decades": 5.1}, {"celsius": 600, "log10_per_second": {"r²SCAN+rVV10": 2.6, "CCSD(T) on a cluster": 0.5, "HSE06-D3(BJ)": 2.5, "rev-vdW-DF2": 3.6, "RPBE": null, "ωB97M-V on a cluster": 1.1}, "spread_in_decades": 3.1}]}]}, "notes": ["A separate search over sites and conformers found no product of this equation alone that lies more than 0.05 eV below this path's."], "states": {"about": "All of these are r²SCAN+rVV10's, unless a key names another method. An atom's number is its place in the cell, and a bonded neighbour is any atom within about 1.3 times the sum of the covalent radii, which at a saddle can be a mere contact. Energies count from the surface before the step, with any arriving gas far away. An imaginary wavenumber is from DFT's curvature along a direction that the optimiser's model gave, so its size is roughly a lower limit. Stiff vibrations are the harmonic ones above 1300 cm⁻¹, of the atoms around the reacting bonds alone. A slab's gap and edges are those of the whole thin slab at its k-points, surface states and underside included, so they aren't the material's own. Those points omit Γ, so they can overstate even the slab's gap, and serve only to compare states. Where a molecule has no bound empty level, its LUMO is a state of its box. The dipole is the whole cell's, and is positive where its positive end is on top. Bader's charges are left out where their basins were doubtful, and on a slab with covalent bonds between like atoms, where their signs can mislead. Hirshfeld's are on another scale, and are usually several times smaller. ", "in_order": [{"state": "the surface before the step", "is": "a minimum", "lengths_Å": {"Ge72–Ge46": 2.42}, "stiff_vibrations_per_cm": [2116, 2137, 2138], "bonded_neighbours_Å": {"Ge46": "Ge72 2.42, Ge40 2.44, Ge39 2.44, Ge37 2.45", "Ge72": "H75 1.53, H73 1.53, H74 1.53, Ge46 2.42"}, "hirshfeld_charges_e": {"Ge46": 0.0, "Ge72": 0.17}, "gap_eV": {"r²SCAN+rVV10": 1.49, "HSE06-D3(BJ)": 1.82}, "band_edges_from_the_vacuum_eV": {"r²SCAN+rVV10": {"highest_filled": -4.68, "lowest_empty": -3.19}, "HSE06-D3(BJ)": {"highest_filled": -4.85, "lowest_empty": -3.04}}, "dipole_e_Å": 0.01}, {"state": "the first arriving gas", "is": "a molecule of HF", "lengths_Å": {"F76–H77": 0.92}, "stiff_vibrations_per_cm": [4055], "bonded_neighbours_Å": {"F76": "H77 0.92", "H77": "F76 0.92"}, "hirshfeld_charges_e": {"F76": -0.22, "H77": 0.22}, "homo_lumo_gap_eV": {"r²SCAN+rVV10": 9.72, "HSE06-D3(BJ)": 10.73}}, {"state": "the second arriving gas", "is": "a molecule of H₂O", "lengths_Å": {"O78–H79": 0.96}, "stiff_vibrations_per_cm": [1629, 3778, 3882], "bonded_neighbours_Å": {"O78": "H79 0.96, H80 0.96", "H79": "O78 0.96"}, "hirshfeld_charges_e": {"O78": -0.31, "H79": 0.15}, "homo_lumo_gap_eV": {"r²SCAN+rVV10": 7.19, "HSE06-D3(BJ)": 7.95}}, {"state": "the adsorbed complex", "is": "a minimum off the path, the lowest that was found with the gas whole, which may lie at another site", "energy_eV": -0.75, "lengths_Å": {"O78–H77": 1.62, "F76–H77": 0.96, "O78–H79": 0.97, "H80–H67": 1.91, "H79–H74": 2.15}, "stiff_vibrations_per_cm": [1626, 2076, 2121, 2144, 3311, 3674, 3765], "bonded_neighbours_Å": {"H67": "Ge50 1.56", "H74": "Ge72 1.54", "F76": "H77 0.96", "H77": "F76 0.96", "O78": "H79 0.97, H80 0.97", "H79": "O78 0.97", "H80": "O78 0.97"}, "hirshfeld_charges_e": {"H67": -0.07, "H74": -0.07, "F76": -0.23, "H77": 0.12, "O78": -0.21, "H79": 0.15, "H80": 0.14}, "gap_eV": {"r²SCAN+rVV10": 1.48, "HSE06-D3(BJ)": 1.82}, "dipole_e_Å": -0.13}, {"state": "the path's start", "is": "a minimum", "energy_eV": -0.69, "lengths_Å": {"Ge72–F76": 2.93, "O78–H77": 1.57, "Ge46–H79": 6.1, "F76–H77": 0.96, "O78–H79": 0.97, "Ge72–Ge46": 2.42}}, {"state": "saddle 1", "is": "a saddle", "energy_eV": 0.84, "lengths_Å": {"Ge72–F76": 1.93, "O78–H77": 1.11, "Ge46–H79": 3.75, "F76–H77": 1.25, "O78–H79": 1.0, "Ge72–Ge46": 2.88}, "angles_deg": {"H77–F76–Ge72": 130, "Ge46–Ge72–F76": 80, "F76–H77–O78": 173, "H79–O78–H77": 108, "O78–H79–Ge46": 83, "Ge72–Ge46–H79": 83}, "stiff_vibrations_per_cm": [1554, 1637, 1725, 2086, 2101, 2152, 3088, 3190], "bonded_neighbours_Å": {"Ge46": "Ge37 2.47, Ge40 2.47, Ge39 2.47, Ge72 2.88", "Ge72": "H75 1.52, H73 1.53, H74 1.54, F76 1.93, Ge46 2.88", "F76": "H77 1.25, Ge72 1.93", "H77": "O78 1.11, F76 1.25", "O78": "H80 0.99, H79 1.00, H77 1.11", "H79": "O78 1.00"}, "hirshfeld_charges_e": {"Ge46": -0.06, "Ge72": 0.32, "F76": -0.18, "H77": 0.13, "O78": -0.11, "H79": 0.14}, "gap_eV": {"r²SCAN+rVV10": 1.46, "HSE06-D3(BJ)": 1.79}, "dipole_e_Å": 0.18}, {"state": "intermediate 1", "is": "a minimum", "energy_eV": 0.73, "lengths_Å": {"Ge72–F76": 1.81, "O78–H77": 1.02, "Ge46–H79": 3.5, "F76–H77": 1.48, "O78–H79": 1.01, "Ge72–Ge46": 3.43}}, {"state": "saddle 2", "is": "a saddle", "energy_eV": 0.77, "lengths_Å": {"Ge72–F76": 1.82, "O78–H77": 1.04, "Ge46–H79": 2.86, "F76–H77": 1.43, "O78–H79": 0.99, "Ge72–Ge46": 3.56}, "angles_deg": {"H77–F76–Ge72": 131, "Ge46–Ge72–F76": 79, "F76–H77–O78": 171, "H79–O78–H77": 107, "O78–H79–Ge46": 115, "Ge72–Ge46–H79": 80}, "stiff_vibrations_per_cm": [1630, 1647, 2148, 2204, 2236, 2543, 2772, 3386], "bonded_neighbours_Å": {"Ge46": "Ge40 2.48, Ge37 2.48, Ge39 2.49", "Ge72": "H75 1.51, H73 1.51, H74 1.53, F76 1.82", "F76": "Ge72 1.82", "H77": "O78 1.04", "O78": "H79 0.99, H80 1.02, H77 1.04", "H79": "O78 0.99"}, "hirshfeld_charges_e": {"Ge46": -0.11, "Ge72": 0.4, "F76": -0.19, "H77": 0.14, "O78": -0.08, "H79": 0.17}, "gap_eV": {"r²SCAN+rVV10": 1.43, "HSE06-D3(BJ)": 1.76}, "dipole_e_Å": 0.54}, {"state": "the path's end", "is": "a minimum", "energy_eV": -0.39, "lengths_Å": {"Ge72–F76": 1.77, "O78–H77": 0.97, "Ge46–H79": 1.54, "F76–H77": 1.88, "O78–H79": 2.63, "Ge72–Ge46": 4.09}, "stiff_vibrations_per_cm": [1640, 2089, 2160, 2186, 2195, 3663, 3837], "bonded_neighbours_Å": {"Ge46": "H79 1.54, Ge40 2.43, Ge37 2.43, Ge39 2.44", "Ge72": "H73 1.52, H75 1.52, H74 1.52, F76 1.77", "F76": "Ge72 1.77", "H77": "O78 0.97", "O78": "H80 0.96, H77 0.97", "H79": "Ge46 1.54"}, "hirshfeld_charges_e": {"Ge46": 0.06, "Ge72": 0.4, "F76": -0.23, "H77": 0.11, "O78": -0.29, "H79": -0.06}, "gap_eV": {"r²SCAN+rVV10": 1.48, "HSE06-D3(BJ)": 1.82}, "dipole_e_Å": 0.1}, {"state": "the surface after the step", "is": "a minimum", "lengths_Å": {"Ge46–H79": 1.54}, "stiff_vibrations_per_cm": [2037], "bonded_neighbours_Å": {"Ge46": "H79 1.54, Ge39 2.44, Ge40 2.44, Ge37 2.44", "H79": "Ge46 1.54"}, "hirshfeld_charges_e": {"Ge46": 0.05, "H79": -0.06}, "gap_eV": {"r²SCAN+rVV10": 1.49, "HSE06-D3(BJ)": 1.82}, "band_edges_from_the_vacuum_eV": {"r²SCAN+rVV10": {"highest_filled": -4.69, "lowest_empty": -3.2}, "HSE06-D3(BJ)": {"highest_filled": -4.87, "lowest_empty": -3.05}}, "dipole_e_Å": 0.0}, {"state": "the first leaving gas", "is": "a molecule of GeH₃F", "lengths_Å": {"Ge72–F76": 1.75}, "stiff_vibrations_per_cm": [2159, 2179, 2180], "bonded_neighbours_Å": {"Ge72": "H73 1.52, H74 1.52, H75 1.52, F76 1.75", "F76": "Ge72 1.75"}, "hirshfeld_charges_e": {"Ge72": 0.42, "F76": -0.27}, "homo_lumo_gap_eV": {"r²SCAN+rVV10": 7.68, "HSE06-D3(BJ)": 8.42}}, {"state": "the second leaving gas", "is": "a molecule of H₂O", "lengths_Å": {"O78–H77": 0.96}, "stiff_vibrations_per_cm": [1630, 3779, 3881], "bonded_neighbours_Å": {"H77": "O78 0.96", "O78": "H80 0.96, H77 0.96"}, "hirshfeld_charges_e": {"H77": 0.15, "O78": -0.31}, "homo_lumo_gap_eV": {"r²SCAN+rVV10": 7.2, "HSE06-D3(BJ)": 7.95}}]}, "structures": {"about": "Positions in Å of the reacting groups and the atoms that hold them, with the vacuum along +z. The minima and saddles are r²SCAN+rVV10's. The slab is periodic in its plane, so two bonded atoms may be printed a cell apart.", "the path's start": "Ge37 2.02 8.08 14.15; Ge39 4.00 4.63 14.05; Ge40 5.99 8.08 14.06; Ge46 4.02 6.91 14.93; Ge72 4.41 6.64 17.30; H73 5.72 5.84 17.37; H74 4.62 7.97 18.00; H75 3.32 5.81 17.96; F76 1.93 8.17 17.57; H77 1.09 8.58 17.79; O78 -0.29 9.25 18.09; H79 -0.36 10.12 17.68; H80 -1.00 8.74 17.68", "saddle 1": "Ge37 2.10 8.03 14.06; Ge39 4.00 4.71 14.10; Ge40 5.92 8.03 14.12; Ge46 3.99 6.93 15.20; Ge72 4.64 5.99 17.84; H73 6.00 6.08 17.16; H74 4.91 5.93 19.36; H75 3.75 4.82 17.46; F76 3.66 7.60 18.28; H77 2.53 7.98 17.89; O78 1.54 8.41 17.64; H79 1.70 9.22 17.07; H80 1.00 7.78 17.10", "saddle 2": "Ge37 2.14 8.02 14.03; Ge39 4.00 4.74 14.12; Ge40 5.91 8.03 14.10; Ge46 4.01 6.95 15.26; Ge72 4.58 5.15 18.28; H73 5.76 5.96 17.80; H74 4.81 4.46 19.62; H75 3.82 4.32 17.27; F76 3.34 6.38 18.82; H77 2.46 7.22 18.08; O78 1.80 7.91 17.67; H79 2.33 8.45 17.03; H80 1.09 7.44 17.11", "the path's end": "Ge37 2.00 8.08 14.10; Ge39 4.00 4.62 14.09; Ge40 6.00 8.09 14.04; Ge46 4.01 6.94 14.84; Ge72 4.97 5.15 18.40; H73 6.11 5.81 17.64; H74 5.44 4.29 19.56; H75 3.92 4.49 17.53; F76 4.12 6.50 19.18; H77 2.76 7.51 18.36; O78 2.08 7.93 17.81; H79 4.06 6.98 16.38; H80 1.28 7.88 18.35"}, "run_times": ["relaxations with the learned potential PET-MAD and D3(BJ) (75 atoms): 37 s on 8 vCPUs (Intel Xeon).", "search for the step's paths with the learned potential PET-MAD and D3(BJ) (80 atoms): 3,990 s on 16 vCPUs (Intel Xeon).", "starts for a second search with the learned potential PET-MAD and D3(BJ) (80 atoms): 209 s on 8 vCPUs (Intel Xeon).", "searches for saddles and their ends with a learned potential, and not DFT (80 atoms): 107 s on one shared H100.", "single points on a second search's paths with the learned potential PET-MAD and D3(BJ) (80 atoms): 43 s on 4 vCPUs (Intel Xeon).", "search for the lowest product with the learned potential PET-MAD and D3(BJ), 2 runs (77 to 80 atoms): 72 to 80 s each on 16 vCPUs (AMD EPYC, Intel Xeon).", "first guesses at the step's saddles with the learned potential PET-MAD and D3(BJ) (77 atoms): 328 s on 16 vCPUs (AMD EPYC).", "relaxations with a learned potential, and not DFT (72 atoms): 14 s on one shared H100.", "checks of the proposed structures with the learned potential PET-MAD and D3(BJ) (77 atoms): 32 s on 8 vCPUs (Intel Xeon).", "single points of a molecule or a capped cluster in HSE06-D3(BJ), ωB97M-V, r²SCAN+rVV10, in a triple-zeta basis, in PySCF, 6 runs (2 to 17 atoms): 7 to 163 s each on 8 vCPUs (AMD EPYC).", "CCSD(T) of a molecule or a capped cluster in a triple-zeta basis, with MP2 in a quadruple-zeta one, in PySCF, 2 runs (14 to 17 atoms): 354 to 1,073 s each on 16 vCPUs (AMD EPYC).", "CCSD(T) of a molecule or a capped cluster in a triple-zeta basis, with MP2 in a quadruple-zeta one, in PySCF, 4 runs (2 to 5 atoms): 5 to 16 s each on 8 vCPUs (AMD EPYC).", "single points of a molecule or a capped cluster in HSE06-D3(BJ), ωB97M-V, r²SCAN+rVV10, in a triple-zeta basis, in PySCF, 4 runs (22 atoms): 116 to 219 s each on 16 vCPUs (AMD EPYC).", "CCSD(T) of a molecule or a capped cluster in a triple-zeta basis, with MP2 in a quadruple-zeta one, in PySCF, in which at least one calculation stopped for want of memory, 4 runs (22 atoms): 65 to 80 s each on 16 vCPUs (AMD EPYC).", "CCSD(T) of a molecule or a capped cluster in a triple-zeta basis, with MP2 in a quadruple-zeta one, in PySCF, 4 runs (22 atoms): 1,981 to 3,514 s each on 32 vCPUs (AMD EPYC)."]}